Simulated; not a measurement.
{"property": "charge levels of a point defect", "host": "wurtzite AlN", "formula": "AlN", "space_group": "P6_3mc", "defect": "C on a site of N", "symbol": "C_N", "method": "The defects' values and the gaps are calculated by DFT, and not measured. The main ones are the hybrid HSE06's, with PBE0's and r²SCAN's beside them where those were obtained. The program is the DFT code, a plane-wave PAW code, at 420 eV, with one mean-value k-point in each supercell. In every functional the cell is held at r²SCAN's lattice, and the host's sites and the distances between them are r²SCAN's. At each charge r²SCAN relaxed many starts in the small cell (sites, bonds made or broken, spins and random moves), and the best of those in the main cell. HSE06 then relaxed the best few at the charges that might be stable, with further starts where a carrier might settle on one atom. PBE0, whose gap is wider, relaxed HSE06's lowest states again. Charged cells have Kumagai and Oba's correction (Phys. Rev. B 89, 195205), by our own code, with the static permittivity. Band edges are the perfect crystal's in the same functional, a hybrid's from a coarse mesh plus r²SCAN's change to a fine one, and they aren't shifted to the measured gap. As a check of the size, r²SCAN's lowest structures were relaxed again in the large cell. There is no spin–orbit coupling, dispersion term or vibrational energy. Each run's spin is collinear and fixed. Open shells with no net spin were tried only on dangling bonds in a covalent crystal, or where some moments had turned over by themselves. Holes on separate anions were mostly tried only with parallel spins, so their net spin is undecided.", "known_error": "Against 60 measured levels of pairs, most of them in Si and none a deep one in an oxide, this method's HSE06 missed by 0.09 eV on average and by at most 0.42, so close levels or spins may be in the wrong order, and 14 of the 60 came out metastable or at or beyond a band's edge. Against 18 measured binding energies HSE06 missed by 0.21 eV on average and by at most 0.74, nearly always binding too strongly. Other functionals' values weren't checked against measurements. Levels in wide-gap oxides and nitrides are probably less sure, since they move with the share of exact exchange. The large cell moved about 95% of r²SCAN's levels and bindings by 0.09 eV or less, though it tends to move a layered host's further. Searching 61 defects again, with three times the random moves, found a lower state in HSE06 for 5 of them, by 0.2 to 0.5 eV, and at 7 of 183 stable charges.", "definitions": "Each charge has the lowest sites, shape and spin that were found for it, so a level may join states on unlike sites. Levels are thermodynamic. Stable charges, structures and unlabelled values are HSE06's. A level at or just beyond an edge is of a localised state, and may lie inside the real gap, above all where HSE06's is too narrow. Another functional's values are for the same charges, from its own valence band, and may lie outside its own gap. They're left out where no such state was obtained in it, or its lowest isn't counted. A state isn't counted if a carrier has over 30% of its weight spread on the far half of the atoms, so shallow, hydrogen-like levels are missing, and such a donor or acceptor shows as charged across the gap. Nor is one in which the host breaks down at an extreme charge, by joining its anions with more holes than the parts bring or by further atoms leaving their sites, though most that have a milder charge's shape do count, as do most pairs with v_O at +2. Such states weren't searched in full. A state's energy is its cell's less the perfect cell's, with its electrons exchanged at the valence band's top and no reservoir for its atoms. Its nearest atoms are in Å from its middle. An atom's moment is the spin in its share of the cell, which can be a neighbour's dangling bond's. A small v is a vacancy.", "notes_with_values_in_HSE06_unless_they_name_another_method": ["Some of these results are doubtful; see the notes after them."], "band_gap_eV": {"HSE06": 5.6, "PBE0": 6.32, "r2SCAN": 4.88}, "stable_charges_in_HSE06": [5, 4, 1, 0, -1], "charge_transition_levels": [{"transition": "(+5/+4)", "above_valence_band_eV": {"HSE06": 0.11, "PBE0": 0.48, "r2SCAN": -0.63, "r2SCAN_in_the_large_cell": -0.66}, "below_conduction_band_in_HSE06_eV": 5.49}, {"transition": "(+4/+1)", "above_valence_band_eV": {"HSE06": 0.26, "PBE0": 0.64, "r2SCAN": -0.43, "r2SCAN_in_the_large_cell": -0.46}, "below_conduction_band_in_HSE06_eV": 5.33}, {"transition": "(+1/0)", "above_valence_band_eV": {"HSE06": 0.71, "PBE0": 1.08, "r2SCAN": 0.24, "r2SCAN_in_the_large_cell": 0.24}, "below_conduction_band_in_HSE06_eV": 4.89}, {"transition": "(0/-1)", "above_valence_band_eV": {"HSE06": 1.69, "PBE0": 2.06, "r2SCAN": 1.22, "r2SCAN_in_the_large_cell": 1.22}, "below_conduction_band_in_HSE06_eV": 3.91}], "levels_of_metastable_charges_between": [{"transition": "(+4/+3)", "above_valence_band_eV": {"HSE06": 0.43, "PBE0": 0.81, "r2SCAN": -0.13, "r2SCAN_in_the_large_cell": -0.15}, "below_conduction_band_in_HSE06_eV": 5.16}, {"transition": "(+3/+2)", "above_valence_band_eV": {"HSE06": 0.47, "PBE0": 0.85, "r2SCAN": -0.67, "r2SCAN_in_the_large_cell": -0.75}, "below_conduction_band_in_HSE06_eV": 5.12}], "states": [{"method": "HSE06", "charge": 6, "stable_for_fermi_levels_eV": null, "net_spin_μB": 1, "structure": "One C lies between the sites, with 2 N at 1.28 to 1.31 Å and 1 Al at 2.02 Å. A 4-fold site of N is empty, 2.13 Å from the C. Of the host's other atoms, these have drawn together: Al–Al from 3.07 to 2.54 Å, Al–Al from 3.07 to 2.53 Å, Al–N from 3.08 to 2.00 Å, Al–N from 3.08 to 2.05 Å and Al–N from 3.08 to 2.05 Å. Of the host's other atoms, these have drawn apart: Al–N from 1.90 to 2.76 Å and Al–N from 1.90 to 3.07 Å. Its largest moments, in μB, are 0.35 on C, 0.27 on N and 0.11 on N.", "energy_eV": {"HSE06": 137.545}, "of_which_Kumagai_Oba_correction_eV": 6.367}, {"method": "HSE06", "charge": 5, "stable_for_fermi_levels_eV": [0.0, 0.11], "net_spin_μB": 0, "structure": "One C lies between the sites, with 2 N at 1.34 to 1.38 Å and 2 Al at 1.91 to 2.24 Å. A 4-fold site of N is empty, 1.95 Å from the C. Of the host's other atoms, these have drawn together: Al–N from 3.08 to 2.09 Å and Al–N from 3.08 to 2.14 Å. Of the host's other atoms, these have drawn apart: N–Al from 1.89 to 2.51 Å and Al–N from 1.90 to 3.15 Å.", "energy_eV": {"HSE06": 136.387}, "of_which_Kumagai_Oba_correction_eV": 4.458, "nearest_atoms": ["C -0.31 -0.86 -0.32", "N -1.26 -1.73 0.05", "N 0.12 -0.89 -1.63", "Al 0.79 -0.90 1.24", "Al -1.45 -1.96 -1.91", "Al -1.55 1.94 1.03", "Al 2.22 1.97 1.04", "N 2.02 -1.88 0.38", "Al 0.29 0.87 -2.35", "Al 0.30 -0.98 -4.77"], "next_state_found": {"method": "HSE06", "higher_by_eV": {"HSE06": 0.34}, "net_spin_μB": 0, "structure": "One C lies between the sites, with 2 N at 1.36 to 1.38 Å and 3 Al at 2.05 to 2.22 Å. A 4-fold site of N is empty, 1.79 Å from the C. Of the host's other atoms, these have drawn together: Al–N from 3.08 to 2.21 Å. Of the host's other atoms, these have drawn apart: Al–N from 1.89 to 2.76 Å."}}, {"method": "HSE06", "charge": 4, "stable_for_fermi_levels_eV": [0.11, 0.26], "net_spin_μB": 1, "structure": "One C lies between the sites, with 1 N at 1.28 Å and 2 Al at 2.05 to 2.17 Å. A 4-fold site of N is empty, 1.19 Å from the C. Of the host's other atoms, these have drawn together: Al–Al from 3.07 to 2.55 Å, Al–Al from 3.07 to 2.55 Å, Al–N from 3.08 to 2.04 Å and Al–N from 3.08 to 2.16 Å. Of the host's other atoms, these have drawn apart: Al–N from 1.90 to 3.16 Å. Its largest moments, in μB, are 0.54 on C and 0.16 on N.", "energy_eV": {"HSE06": 136.497}, "of_which_Kumagai_Oba_correction_eV": 2.869, "nearest_atoms": ["C 0.00 -0.41 -0.43", "N 0.00 -1.10 -1.51", "Al 0.00 -1.72 1.15", "Al 0.00 0.62 -2.35", "Al 1.82 1.46 1.10", "Al -1.83 1.46 1.10", "Al 0.00 -1.40 -4.66"], "next_state_found": {"method": "HSE06", "higher_by_eV": {"HSE06": 0.14}, "net_spin_μB": 1, "structure": "One C lies between the sites, with 1 N at 1.26 Å and 2 Al at 1.94 to 2.31 Å. A 4-fold site of N is empty, 1.69 Å from the C. Of the host's other atoms, these have drawn together: Al–Al from 3.07 to 2.52 Å, Al–Al from 3.07 to 2.52 Å, N–Al from 3.08 to 1.97 Å and Al–N from 3.08 to 2.12 Å. Of the host's other atoms, these have drawn apart: N–Al from 1.90 to 2.85 Å. Its largest moments, in μB, are 0.48 on C and 0.17 on N."}}, {"method": "HSE06", "charge": 3, "stable_for_fermi_levels_eV": null, "net_spin_μB": 0, "structure": "One C lies 0.95 Å from a 4-fold site of N, with 1 N at 1.38 Å and 2 Al at 1.96 to 1.99 Å. Of the host's other atoms, these have drawn together: Al–N from 3.08 to 2.26 Å. Of the host's other atoms, these have drawn apart: Al–N from 1.90 to 3.25 Å.", "energy_eV": {"HSE06": 136.932}, "of_which_Kumagai_Oba_correction_eV": 1.638}, {"method": "HSE06", "charge": 2, "stable_for_fermi_levels_eV": null, "net_spin_μB": 1, "structure": "One C lies 0.62 Å from a 4-fold site of N, with 1 N at 1.58 Å and 4 Al at 1.95 to 2.30 Å. Of the host's other atoms, these have drawn together: Al–N from 3.08 to 2.26 Å. Of the host's other atoms, these have drawn apart: Al–N from 1.90 to 3.41 Å. Its largest moments, in μB, are 0.60 on C.", "energy_eV": {"HSE06": 137.406}, "of_which_Kumagai_Oba_correction_eV": 0.737}, {"method": "HSE06", "charge": 1, "stable_for_fermi_levels_eV": [0.26, 0.71], "net_spin_μB": 2, "structure": "One C lies on a 4-fold site of N, with 4 Al at 1.97 to 2.15 Å. Its largest moments, in μB, are 1.24 on C.", "energy_eV": {"HSE06": 137.291}, "of_which_Kumagai_Oba_correction_eV": 0.203, "nearest_atoms": ["C 0.00 0.00 0.00", "Al -0.02 -1.89 0.56", "Al 1.64 1.08 0.57", "Al -1.66 1.07 0.58", "Al -0.01 0.05 -2.15"]}, {"method": "HSE06", "charge": 0, "stable_for_fermi_levels_eV": [0.71, 1.69], "net_spin_μB": 1, "structure": "One C lies on a 4-fold site of N, with 4 Al at 1.93 to 2.03 Å. Its largest moments, in μB, are 0.61 on C.", "energy_eV": {"HSE06": 138.002}, "of_which_Kumagai_Oba_correction_eV": 0, "nearest_atoms": ["C 0.00 0.00 0.00", "Al -1.59 0.93 0.57", "Al 0.00 -1.88 0.50", "Al 1.63 0.95 0.49", "Al 0.08 -0.03 -2.03"]}, {"method": "HSE06", "charge": -1, "stable_for_fermi_levels_eV": [1.69, 5.6], "net_spin_μB": 0, "structure": "One C lies on a 4-fold site of N, with 4 Al at 1.89 to 1.91 Å.", "energy_eV": {"HSE06": 139.687}, "of_which_Kumagai_Oba_correction_eV": 0.209, "nearest_atoms": ["C 0.00 0.00 0.00", "Al 1.56 0.90 0.57", "Al -1.56 0.90 0.57", "Al 0.00 -1.80 0.57", "Al 0.00 0.00 -1.91"]}, {"method": "HSE06", "charge": -2, "stable_for_fermi_levels_eV": null, "net_spin_μB": 1, "structure": "One C lies on a 4-fold site of N, with 4 Al at 1.89 to 1.92 Å. No atom near it has a moment of 0.1 μB.", "energy_eV": {"HSE06": 146.411}, "of_which_Kumagai_Oba_correction_eV": 0.787}], "search": {"charges_tried": [-3, -2, -1, 0, 1, 2, 3, 4, 5, 6, 7], "r2SCAN_relaxations_in_the_small_cell": 726, "r2SCAN_relaxations_in_the_main_cell": 59, "HSE06_relaxations": 35}, "host_crystal": {"lattice": "relaxed in r²SCAN", "primitive_cell_Å": ["3.1066 0.0000 0.0000", "-1.5533 2.6904 0.0000", "0.0000 0.0000 4.9785"], "atoms_Å": ["Al 0.0000 1.7936 0.0010", "Al 1.5533 0.8968 2.4902", "N 0.0000 1.7936 1.9008", "N 1.5533 0.8968 4.3900"], "static_permittivity_in_r2SCAN_xx_yy_zz": [7.7, 7.7, 9.1], "supercells": {"small": {"atoms": 72, "nearest_image_Å": 9.6}, "main": {"atoms": 160, "nearest_image_Å": 12.4, "matrix": [[-4, 0, 0], [1, -2, 2], [2, 5, 0]], "k_point": [0.188, 0.145, 0.25]}, "large": {"atoms": 320, "nearest_image_Å": 15.9}}}, "notes_on_the_results": {"notes_with_values_in_HSE06_unless_they_name_another_method": ["C_N(+5) has a charge correction of 4.5 eV, so its energy is less sure.", "C_N(+5) fits a point charge poorly, so its correction may be off by 0.3 eV, by a rough estimate.", "C_N(+4) has a charge correction of 2.9 eV, so its energy is less sure.", "C_N(+4) fits a point charge poorly, so its correction may be off by 0.2 eV, by a rough estimate."]}, "run_times": ["search of many r²SCAN relaxations, four at a time, in the small cell, 11 runs (72 atoms): 319 to 1,158 s each on 16 vCPUs (AMD EPYC).", "r²SCAN relaxation, in the main cell, 60 runs: 26 to 347 s each on 8 vCPUs (AMD EPYC).", "HSE06 band edges, in the primitive cell (4 atoms): 8 s on 32 vCPUs (AMD EPYC).", "r²SCAN band edges, in the primitive cell, 2 runs (4 atoms): 6 to 10 s each on 32 vCPUs (AMD EPYC).", "HSE06 relaxation, in the main cell, 36 runs: 5 to 13 s each on one H100.", "r²SCAN relaxation, in the large cell: 29 s on 32 vCPUs (AMD EPYC).", "r²SCAN relaxation, in the large cell, 7 runs: 4 to 8 s each on one H100.", "PBE0 relaxation, in the main cell, 8 runs: 4 to 9 s each on one H100.", "PBE0 band edges, in the primitive cell (4 atoms): 9 s on 32 vCPUs (AMD EPYC)."]}